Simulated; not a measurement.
{"formula": "Bi3SbTe6", "space_group": "R-3m", "property": "a dopant's or impurity's charge states, levels and formation energy", "of": {"defect": "As on Te's site", "site": ["Te", "6c", 0, 0, 0.2124]}, "series": ["Guests on Te's site in Bi3SbTe6 (R-3m)", "As on Te's site in different crystals"], "results": {"r²SCAN+rVV10": {"method": {"name": "r²SCAN+rVV10 supercell at one k-point, searched from several starting structures in PBEsol, corrected for its size, and set against HSE06's band edges, with the energies of the states that are stable or nearly so from a larger supercell of 120 atoms at four k-points", "program": "VASP 6.6.1 for the supercells and the alignment of the band edges, and our DFT code for the host's permittivities, gap in HSE06 and competing phases, with our own scripts for the search, the relaxations and the size correction", "known_error": "As it's run here, 23 levels of single acceptors were 0.20 eV from measured ones on average, or 48% of their mean depth, and mostly too deep. It gave no value for 1 more, which may be the harder ones. For impurities of all sorts it missed our pass mark in Ge, since it lacked over a fifth of the levels and it often mistook the change from one guest to another: 29 levels were 24% of the gap off on average, and mostly too high. The tests of the method as it's run here weren't blind: the calculation, and our rules for which values count, were refined after results on those cases had been seen, though nothing was fitted to them. With earlier builds and no larger supercell, a blind test missed our pass mark on 15 acceptors, whose depths were 0.20 eV from measured ones on average (75% of the mean depth), and mostly too large. Formation energies were checked only for 8 interstitial 3d metals in Si, and were 0.43 eV (16%) from measured ones on average, and mostly too low.", "formation_energies": "They are VASP's, all raised by 0.01 eV, which is our DFT code's difference from it on single points at a charge of −1, each with its own elements. That is because VASP's PAW files here are lighter."}, "values": {"host_band_gap_in_HSE06_eV": 0.7, "stable_charges": [0, -1], "transition_levels": [{"charges": "0/-1", "rests_on": "a hydrogen-like model with r²SCAN's band mass", "above_valence_band_eV": 0.0, "below_conduction_band_eV": 0.7, "kind": "shallow acceptor"}], "formation_energy_with_fermi_level_at_valence_band_top_eV": {"+1": 1.19, "0": 0.84, "-1": 0.84}, "formation_energy_with_fermi_level_in_mid_gap_eV": 0.49, "growth_for_these_energies": {"favours_the_defect": "most", "chemical_potentials_from_elements_at_0_K_eV": {"As": 0.0, "Te": -0.2}, "in_equilibrium_with": ["elemental As", "solid SbAs from the Materials Project", "solid Sb₂Te₃ from the Materials Project"]}}, "bader_charges": {"method": "Bader's partition of r²SCAN+rVV10's density in our DFT code, on VASP's structures and spins, in units of e. They are usually much smaller than formal charges.", "by_the_cell's_charge": {"−1": {"guest": -0.5, "atom_that_it_replaces": -0.43, "nearest_neighbours": [{"element": "Bi", "count": 3, "mean_charge": 0.68, "in_the_perfect_crystal": 0.75}]}}}, "second_code": {"method": "Our DFT code repeated the stable states in r²SCAN+rVV10 as single points on VASP's structures and spins, with its own PAW files and its own energies of the elements. It then searched each for a lower electronic state, with the spin free and the atoms held. The structures, the band edges, any change in a larger supercell and any hydrogen-like estimate are taken from the first calculation, so those aren't checked.", "formation_energy_from_the_elements_in_mid_gap": {"VASP_eV": 0.69, "dft_eV": 0.7, "difference_as_percent": 1.2}, "search_by_charge": {"−1": "It found no state more than 0.05 eV lower."}}}, "HSE06": {"method": {"name": "HSE06 supercell at one k-point, with the atoms relaxed from where r²SCAN+rVV10 left them after a search in PBEsol, and corrected for its size, with r²SCAN+rVV10's changes of energy in a larger supercell of 120 atoms at four k-points", "program": "Our DFT code, after the semilocal runs in VASP 6.6.1, with our own scripts for the search, the relaxations and the size correction", "known_error": "As it's run here, 22 levels of single acceptors were 0.12 eV from measured ones on average, or 29% of their mean depth. It gave no value for 2 more, which may be the harder ones. For impurities of all sorts it missed our pass mark in Ge, since it lacked over a fifth of the levels and it often mistook the change from one guest to another: 30 levels were 24% of the gap off on average, and mostly too high. The tests of the method as it's run here weren't blind: the calculation, and our rules for which values count, were refined after results on those cases had been seen, though nothing was fitted to them."}, "values": {"host_band_gap_eV": 0.72, "stable_charges": [0, -1], "transition_levels": [{"charges": "0/-1", "rests_on": "a hydrogen-like model with r²SCAN's band mass", "above_valence_band_eV": 0.0, "below_conduction_band_eV": 0.72, "kind": "shallow acceptor"}]}}, "DD-RSH-CAM": {"method": {"name": "DD-RSH-CAM supercell at one k-point, with the atoms relaxed from where r²SCAN+rVV10 left them after a search in PBEsol, and corrected for its size, with r²SCAN+rVV10's changes of energy in a larger supercell of 120 atoms at four k-points", "program": "Our DFT code, after the semilocal runs in VASP 6.6.1, with our own scripts for the search, the relaxations and the size correction", "known_error": "As it's run here, 20 levels of single acceptors were 0.53 eV from measured ones on average, or 122% of their mean depth, and mostly too deep. We count that as a miss. It gave no value for 4 more, which may be the harder ones. For impurities of all sorts it missed our pass mark in Ge, since it lacked over a fifth of the levels and it often mistook the change from one guest to another: 30 levels were 23% of the gap off on average, and mostly too high. The tests of the method as it's run here weren't blind: the calculation, and our rules for which values count, were refined after results on those cases had been seen, though nothing was fitted to them."}, "values": {"host_band_gap_eV": 0.56, "stable_charges": [0, -1], "transition_levels": [{"charges": "0/-1", "rests_on": "a hydrogen-like model with r²SCAN's band mass", "above_valence_band_eV": 0.0, "below_conduction_band_eV": 0.56, "kind": "shallow acceptor"}]}}}, "agreement": "The functionals r²SCAN+rVV10, HSE06 and DD-RSH-CAM agree that this defect can turn negative (an acceptor level), and that it is stable at a charge of 0 and −1. A level counts here however deep it is, and needn't dope the crystal. The one level that can be compared is (0/−1): r²SCAN+rVV10, HSE06 and DD-RSH-CAM make it shallow by the same hydrogen-like model, and differ by under 1% of the gap. These results aren't independent: the hybrids start from r²SCAN+rVV10's structures and spins, or from each other's, and try no other charge, and r²SCAN+rVV10 takes HSE06's band edges.", "formation_energy_from_the_elements_in_mid_gap": {"about": "The guest comes from its element at 0 K, and any atom that it replaces returns to its own, so no compound limits their chemical potentials. The Fermi level is in the middle of HSE06's gap, and each method has its own lowest charge there. The elements have r²SCAN's structures and magnetic orders in each method, but for weak moments and moves worth under 0.05 eV, and any change that r²SCAN found in a larger supercell is added in each. Unless it's noted otherwise, the r²SCAN and rev-vdW-DF2 values are VASP's, shifted by our DFT code's difference from it on single points in r²SCAN. The HSE06 value comes from the same code and supercells as its levels, with no dispersion forces. The rev-vdW-DF2 value comes from single points in VASP on r²SCAN's structures and spins, at each charge within 0.5 eV of the lowest in r²SCAN. HSE06's and rev-vdW-DF2's formation energies haven't been checked against measurements.", "r²SCAN+rVV10": {"program": "VASP, shifted towards our DFT code", "charge": -1, "energy_eV": 0.7}, "HSE06": {"program": "our DFT code", "charge": -1, "energy_eV": 0.71, "by_charge_with_fermi_level_at_valence_band_top_eV": {"−1": 1.07}}, "rev-vdW-DF2": {"program": "VASP, shifted towards our DFT code", "charge": -1, "energy_eV": 0.59}, "agreement": {"on_the_sign": "they agree", "spread_eV": 0.12, "spread_as_percent_of_the_mean_size": 18}}, "explaining_quantities": {"about": "These are for the first supercell, and the charges that came out stable, except those whose energy is only an estimate. Each functional relaxes from the last one's structure, and stops once it's predicted to gain under 8 meV more (16 in r²SCAN, after its first step), so distances may be a few hundredths of an Å off its own minimum, or still the last one's. One k-point can split bonds that should be equal, by as much as 6% for a soft centre in a narrow gap, and so a splitting of that size doesn't show a real distortion. A guest's move off its site may be false too. Orbitals are Kohn–Sham ones at the supercell's one k-point, which misses the band edges, and count from that functional's own valence-band top with no correction for the cell's charge, so they aren't transition levels. The nearest atoms needn't all be bonded.", "host_band_edges_on_r²SCAN+rVV10's_structure_with_the_mean_potentials_aligned": {"r²SCAN+rVV10": {"valence_band_top_eV": 0.0, "conduction_band_bottom_eV": 0.53}, "HSE06": {"valence_band_top_eV": -0.16, "conduction_band_bottom_eV": 0.54}}, "host_static_permittivity_in_r²SCAN_principal_values": [25.4, 127.7, 127.7], "r²SCAN+rVV10": {"moments_and_shares": "within VASP's atomic spheres", "nearest_atoms_of_the_replaced_atom_Å": {"Bi": [3.07, 3.07, 3.08]}, "by_charge": {"-1": {"no_atom_moved_in_this_functional": true, "nearest_atoms_Å": {"Bi": [2.83, 2.83, 2.84]}, "guest_off_its_site_Å": 0.06, "largest_move_of_a_host_atom_Å": 0.22, "the_cell's_moment_μB": 0, "highest_filled_orbital": {"eV": -0.37, "percent_on_the_guest": 6}, "lowest_empty_orbital": {"eV": 0.98, "percent_on_the_guest": 1}}}}, "HSE06": {"moments_and_shares": "Hirshfeld's and Voronoi's, in our DFT code", "nearest_atoms_of_the_replaced_atom_Å": {"Bi": [3.06, 3.06, 3.06]}, "by_charge": {"-1": {"no_atom_moved_in_this_functional": true, "nearest_atoms_Å": {"Bi": [2.82, 2.82, 2.82]}, "guest_off_its_site_Å": 0.06, "largest_move_of_a_host_atom_Å": 0.22, "the_cell's_moment_μB": 0, "highest_filled_orbital": {"eV": -0.35, "percent_on_the_guest": 6}, "lowest_empty_orbital": {"eV": 1.23, "percent_on_the_guest": 1}}}}, "DD-RSH-CAM": {"moments_and_shares": "Hirshfeld's and Voronoi's, in our DFT code", "nearest_atoms_of_the_replaced_atom_Å": {"Bi": [3.07, 3.07, 3.07]}, "by_charge": {"-1": {"no_atom_moved_in_this_functional": true, "nearest_atoms_Å": {"Bi": [2.83, 2.83, 2.83]}, "guest_off_its_site_Å": 0.06, "largest_move_of_a_host_atom_Å": 0.22, "the_cell's_moment_μB": 0, "highest_filled_orbital": {"eV": -0.39, "percent_on_the_guest": 6}, "lowest_empty_orbital": {"eV": 1.08, "percent_on_the_guest": 1}}}}}, "structure": {"host": {"relaxed_in": "r²SCAN+rVV10", "relaxed_by": "our DFT code", "cell": {"a": 8.738, "c": 31.27}, "sites": [["Bi", "18h", 0.1658, 0.8342, 0.7317], ["Sb", "6c", 0, 0, 0.3973], ["Te", "3a", 0, 0, 0], ["Te", "6c", 0, 0, 0.2124], ["Te", "9e", 0.5, 0, 0], ["Te", "18h", 0.162, 0.838, 0.5479]], "starting_structure": "an ordered model of a disordered alloy, made by putting other elements into a structure from the Materials Project or the Crystallography Open Database and relaxing it with the learned potential PET-OMat"}, "defect_in_r²SCAN+rVV10": {"supercell_vectors_Å": [[-4.369, -2.523, -10.423], [8.738, 5.045, -10.423], [0.0, -15.135, 0.0]], "the_16_nearest_atoms_from_the_guest_by_charge_Å": {"-1": [["Bi", 0.01, -2.35, 1.59], ["Bi", -2.02, 1.17, 1.6], ["Bi", 2.03, 1.17, 1.6], ["Te", 0.0, 2.55, -2.88], ["Te", 2.22, -1.3, -2.88], ["Te", -2.23, -1.3, -2.91], ["Te", 2.1, 3.79, -0.01], ["Te", 4.34, -0.09, 0.0], ["Te", -2.12, 3.79, -0.02], ["Te", 2.23, -3.75, -0.02], ["Te", -4.36, -0.09, 0.0], ["Te", -2.25, -3.75, -0.01], ["Te", -0.01, 2.51, 3.78], ["Te", 2.17, -1.28, 3.77], ["Te", -2.19, -1.28, 3.77], ["Bi", 2.14, 1.23, -4.63]]}}}, "notes": {"on all the methods": ["Charges from +3 to −3 were calculated, in a supercell of 60 atoms whose images lie 11.6 Å apart. There, at one mean-value k-point, away from Γ, VASP relaxed 88 defect structures with PBEsol, and then, with r²SCAN+rVV10, the best at each charge that the defect held. A relaxation stops, often at its first step in the second functional, once it is predicted to gain under 4 meV more in the first or 8 meV in the second (16 after its first step), and that gain is counted. One that runs out of steps may have up to 50 meV left. The size correction (after Kumagai and Oba) uses a static permittivity of 25 to 128 by axis. Of the structures in PBEsol, 4 began from random distortions on the reported site, at a charge of −1. Where PBEsol left other forms near the best there, the lowest few were relaxed in r²SCAN+rVV10 too. Last, four in PBEsol began from the best structure of a nearby charge, which led to a lower state at a charge of +1. That stage, with its finds carried to nearby charges, lowered the first supercell's own state by 0.56 eV at +1. Each of three sites of Te had its own search through the charges. The numbers here are for the site Te2, on which the defect costs least in r²SCAN+rVV10, to within 0.05 eV, at a charge of −1. Of the four sites that Te has, only three were calculated.", "The levels on the other sites are only for information, and are from r²SCAN+rVV10's energies in the first supercell, counted from HSE06's valence-band top. On Te3 it costs 0.07 eV more in mid-gap, and has (0/−1) shallow, under 0.01 eV from the valence-band top by a hydrogen-like model. On Te1 it costs 0.08 eV more in mid-gap, and has (0/−1) shallow, under 0.01 eV from the valence-band top by a hydrogen-like model.", "Only the nearest neighbours are listed, so longer bonds may be left out.", "An element's sites are numbered in the order in which the structure lists them.", "Every value leaves out spin–orbit coupling, which in r²SCAN+rVV10 narrows the host's gap by 0.46 eV (84%).", "The host was relaxed with its symmetry kept. On a coarser k-mesh that both codes took, VASP's gap with the supercell's PAW files differs from our DFT code's in HSE06 by −0.063 eV (−9.0%), and in DD-RSH-CAM by −0.051 eV (−9.0%). The conduction-band bottom is set by our DFT code's gap, so depths below it from VASP's cells would change by as much against VASP's own.", "DD-RSH-CAM's share of exact exchange comes from the electronic permittivity in r²SCAN, and wasn't made self-consistent. Fitted to the screening in the random-phase approximation on r²SCAN's bands, its inverse range is 1.16 Å⁻¹.", "Spin–orbit coupling closes the host's gap in r²SCAN, or nearly does, and may invert its bands, so that gap's change may understate how far the edges move.", "The search can still miss a lower structure. In 91 settled defects of a random sample, twelve further random starting structures at each charge that they held lowered the least energy at some Fermi level by over 0.1 eV in 11, in r²SCAN's first supercell. The median of those falls was 0.4 eV (17% of the gap), and the largest 1.9 eV. Counting unstable charges too, 27 of 424 states fell by over 0.1 eV. This record's values include no such further random structures.", "To scale any error here, 0.1 eV is 14% of this crystal's gap in HSE06. The tests and other runs of ours that the methods' notes cite mostly used earlier builds of the programs."], "on r²SCAN+rVV10": ["Aligned by the mean electrostatic potential, HSE06's valence-band top lies 0.16 eV below r²SCAN+rVV10's, and its conduction-band bottom level with r²SCAN+rVV10's, whose gap is 0.53 eV with the supercell's settings. Unless it is said below, a deep level stays put while those edges move, so its depth changes by that edge's shift.", "With r²SCAN+rVV10, VASP also relaxed the states that are stable or nearly so in a larger supercell, of 120 atoms whose images lie 16.9 Å apart, and corrected them likewise. That changed their energies by −0.01 eV at −1. In that cell they and the perfect crystal were last relaxed with four k-points in place of one, which by itself changed their energies by up to 0.01 eV. The results include those changes, while the structures are the first cell's. Any other charge takes the change of the nearest one that was repeated. Counting from the valence-band top, the first cell alone gave (0/−1) shallow, under 0.01 eV from the valence-band top by a hydrogen-like model.", "The level (0/−1) is shallow: no deeper state of its hole was found by a search that began in PBEsol, and a hydrogen-like model with a calculated band mass of 0.2 free-electron masses binds it by under 0.01 eV. No positive state was found to be stable in the gap (though the crossing (+1/−1) lies only 0.17 eV inside the valence band).", "At a charge of −1, it has 3 Bi at 2.83 Å, where Te had 3 Bi at 3.06 Å.", "At a charge of +1 it or the atoms near it can rearrange, but the best such structure that was found misses being stable by 0.34 eV where it comes nearest: it has 1 Te at 2.63 Å and 2 Bi at 2.96 Å, where Te had 3 Bi at 3.06 Å (of which 1 Bi is now 3.86 Å away), and lies 0.5 Å off the site, and one Te atom has moved 0.7 Å towards the defect's site.", "These energies put the crystal 1 meV per atom above its competing phases of other formulas, which is within the functional's error, so it is taken as level with them, which narrows the chemical potentials' range or fixes them.", "These numbers aren't settled, and are only for information. With the Fermi level at the valence-band top, the formation energy came out at 1.37 eV at a charge of +3.", "With the Fermi level at the valence-band top, the formation energy is 1.73 eV at a charge of +2. By these runs that charge is never stable, and in a larger cell the defect may not keep it.", "The chemical potentials rest on energies at 0 K in r²SCAN+rVV10, by our DFT code, of the elements, the host and any competing phases, each relaxed within its symmetry and searched for lower magnetic states in small cells. Those phases were picked from lists of known and predicted crystals by earlier calculations and learned potentials' estimates, so one may have been missed. Unmeasured cells that seem to be only the host with a little of the guest weren't counted."], "on HSE06": ["Our DFT code then relaxed the perfect cell and five of the defect's structures in HSE06, on the same lattice but without dispersion forces. The perfect cell's atoms moved by up to 0.04 Å, which gained 0.05 eV, and the defect's structures were given the same moves beforehand. The valence-band top and the gap of 0.72 eV are HSE06's by our DFT code for the crystal's own cell, whose atoms were relaxed likewise, but on a k-mesh and with its symmetry kept. That widened the gap by 0.02 eV.", "At each structure's end our DFT code searched for a lower electronic state, with the net spin free. The atoms were held in that search, so it can miss a state that is lower only once they have moved. For the states that count it found none more than 0.03 eV lower.", "With r²SCAN+rVV10, VASP also relaxed the states that are stable or nearly so in a larger supercell, of 120 atoms whose images lie 16.9 Å apart, and corrected them likewise. That changed their energies by −0.01 eV at −1. In that cell they and the perfect crystal were last relaxed with four k-points in place of one, which by itself changed their energies by up to 0.01 eV. HSE06 wasn't run in that cell, and its energies at those charges are given the same changes. Any other charge takes the change of the nearest one that was repeated.", "As the Fermi level rises through the gap, the defect's charge goes from 0 to −1. (0/−1) is shallow: no deeper state of its hole was found, and a hydrogen-like model with a calculated band mass of 0.2 free-electron masses binds it by under 0.01 eV. No positive state was found to be stable in the gap (though the crossing (+1/−1) lies only 0.10 eV inside the valence band).", "Counting from the valence-band top, the study from r²SCAN+rVV10's energies, in HSE06's gap of 0.70 eV on r²SCAN's structure, has (0/−1) shallow, under 0.01 eV from the valence-band top by a hydrogen-like model.", "At a charge of −1, it has 3 Bi at 2.82 Å, where Te had 3 Bi at 3.04 Å.", "At a charge of +1 it can rearrange, but the best such structure that was found misses being stable by 0.20 eV where it comes nearest: it has 1 Te at 2.59 Å and 2 Bi at 2.95 Å, where Te had 3 Bi at 3.04 Å (of which 1 Bi is now 3.87 Å away), and lies 0.5 Å off the site, and one Te atom has moved 0.8 Å towards the defect's site.", "The defect's own relaxation in HSE06 gained 0.08 eV at +3, 0.06 eV at +2, 0.04 eV at +1, 0.01 eV at 0 and 0.00 eV at −1.", "A shallow level's depth isn't the hybrid's own, since the model takes the mass and permittivity that the study in r²SCAN used."], "on DD-RSH-CAM": ["Our DFT code then relaxed the perfect cell and five of the defect's structures in DD-RSH-CAM, on the same lattice but without dispersion forces. The perfect cell's atoms moved by up to 0.02 Å, which gained 0.01 eV, and the defect's structures were given the same moves beforehand. The valence-band top and the gap of 0.56 eV are DD-RSH-CAM's by our DFT code for the crystal's own cell, whose atoms were relaxed likewise, but on a k-mesh and with its symmetry kept. That hardly changed the gap. DD-RSH-CAM's share of exact exchange falls from 100% at short range to 4% at long range, which is the inverse of the crystal's electronic permittivity, and is half way between at 0.4 Å.", "At each structure's end our DFT code searched for a lower electronic state, with the net spin free. The atoms were held in that search, so it can miss a state that is lower only once they have moved. For the states that count it found none more than 0.03 eV lower.", "With r²SCAN+rVV10, VASP also relaxed the states that are stable or nearly so in a larger supercell, of 120 atoms whose images lie 16.9 Å apart, and corrected them likewise. That changed their energies by −0.01 eV at −1. In that cell they and the perfect crystal were last relaxed with four k-points in place of one, which by itself changed their energies by up to 0.01 eV. DD-RSH-CAM wasn't run in that cell, and its energies at those charges are given the same changes. Any other charge takes the change of the nearest one that was repeated.", "As the Fermi level rises through the gap, the defect's charge goes from 0 to −1. (0/−1) is shallow: no deeper state of its hole was found, and a hydrogen-like model with a calculated band mass of 0.2 free-electron masses binds it by under 0.01 eV. No positive state was found to be stable in the gap (though the crossing (+1/−1) lies only 0.22 eV inside the valence band).", "Counting from the valence-band top, the study from r²SCAN+rVV10's energies, in HSE06's gap of 0.7 eV, has (0/−1) shallow, under 0.01 eV from the valence-band top by a hydrogen-like model.", "At a charge of −1, it has 3 Bi at 2.83 Å, where Te had 3 Bi at 3.05 Å.", "At a charge of +1 it can rearrange, but the best such structure that was found misses being stable by 0.45 eV where it comes nearest: it has 1 Te at 2.61 Å and 2 Bi at 2.96 Å, where Te had 3 Bi at 3.05 Å (of which 1 Bi is now 3.86 Å away), and lies 0.5 Å off the site, and one Te atom has moved 0.7 Å towards the defect's site.", "The defect's own relaxation in DD-RSH-CAM gained 0.03 eV at +3, 0.02 eV at +2, 0.02 eV at +1, 0.00 eV at 0 and 0.00 eV at −1.", "A shallow level's depth isn't the hybrid's own, since the model takes the mass and permittivity that the study in r²SCAN used."]}, "run_times": ["HSE06 single point, with a search for lower states, in our DFT code (60 atoms): 19 s on one H200.", "HSE06 relaxation, with a search for lower states, in our DFT code (60 atoms): 14 s on one H100.", "HSE06 band edges of the host in our DFT code (20 atoms): 23 s on 16 vCPUs (AMD EPYC).", "HSE06 relaxation of the host's own cell in our DFT code (20 atoms): 63 s on 8 vCPUs (AMD EPYC).", "HSE06 band edges of the host in our DFT code (20 atoms): 155 s on 8 vCPUs (Intel Xeon).", "HSE06 relaxation, with a search for lower states, in our DFT code, 5 runs (60 atoms): 430 to 2,891 s each on 8 vCPUs (AMD EPYC, Intel Xeon).", "DD-RSH-CAM single point, with a search for lower states, in our DFT code (60 atoms): 322 s on 8 vCPUs (AMD EPYC).", "DD-RSH-CAM relaxation, with a search for lower states, in our DFT code, 6 runs (60 atoms): 309 to 1,565 s each on 8 vCPUs (AMD EPYC, Intel Xeon).", "DD-RSH-CAM band edges of the host in our DFT code (20 atoms): 44 s on 16 vCPUs (AMD EPYC).", "DD-RSH-CAM relaxation of the host's own cell in our DFT code (20 atoms): 223 s on 8 vCPUs (Intel Xeon).", "DD-RSH-CAM band edges of the host in our DFT code (20 atoms): 134 s on 8 vCPUs (Intel Xeon).", "HSE06 single point of a reference in our DFT code, 2 runs (2 to 3 atoms): 22 to 28 s each on 8 vCPUs (AMD EPYC).", "r²SCAN+rVV10 single point, with a search for lower states, in our DFT code, 2 runs (60 atoms): 80 to 151 s each on 8 vCPUs (AMD EPYC, Intel Xeon).", "r²SCAN+rVV10 single point of a reference in our DFT code, 2 runs (2 to 3 atoms): 8 to 12 s each on 8 vCPUs (AMD EPYC, Intel Xeon)."]}